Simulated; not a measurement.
{"formula": "SrMoO4", "space_group": "I4_1/a", "property": "the electronic and static permittivities, Born charges and optical vibrations at Γ", "method": {"name": "the dielectric response, starting from the crystal as relaxed in PBE+D3", "program": "our DFT code", "run_in": "PBE+D3", "as_run": ["Our DFT code calculated the response to a field and the vibrations at Γ by perturbation theory in PBE+D3, for the relaxed crystal."], "by_quantity": ["birefringence: PBE+D3, of the electrons alone, at long wavelengths; in size", "refractive index: PBE+D3, of the electrons alone, at long wavelengths"], "in_general": "Perturbation theory gives the electronic permittivity and, except in most magnets, the Born charges. Where it can't take the ground state's functional, another stands in. Harmonic vibrations give the ions' part. Against measurements, r²SCAN's electronic permittivity was typically 5% off (HSE06's 2%), at worst 31% high or 66% low, and the top frequency 3%. Across 120 crystals, r²SCAN's static permittivity was typically 4% off below 20, and 21% above. Our DFT code gives the electrons' response and force constants. A repeat uses VASP. Our own scripts take slopes where runs give only forces or Berry phases, impose symmetry and sum rules, find the modes, and apply Gonze and Lee's formulas."}, "notes": ["Our DFT code calculated the response to a field and the vibrations at Γ by perturbation theory in PBE+D3, for the relaxed crystal."], "values": {"electronic_permittivity": 3.64, "static_permittivity": 9.9, "refractive_index": 1.908, "birefringence": 0.004, "lowest_optical_vibration_at_Γ_in_cm⁻¹": 96, "highest_vibration_at_Γ_without_the_longitudinal_shift_in_cm⁻¹": 879, "highest_vibration_at_Γ_with_the_longitudinal_shift_in_cm⁻¹": 893}, "structure": {"origin_choice": 2, "cell": {"a": 5.416, "c": 12.041}, "sites": [["Sr", "4a", 0, 0.25, 0.125], ["Mo", "4b", 0, 0.25, 0.625], ["O", "16f", 0.137, 0.0119, 0.7064]], "relaxed_in": "PBE+D3", "starting_structure": "a measured one from the Crystallography Open Database"}, "notes_on_the_results": {"notes": ["Electronic permittivity ε∞, with the ions held: 3.64 in the plane of a and b and 3.65 along c, with a mean of 3.64. Well below the gap and above the vibrations, the mean gives a refractive index of 1.908, and the birefringence is 0.004, with the higher index for a field along c.", "Born charges in e, as means over directions: Sr +2.93, Mo +4.10, O −1.76 (principal values −3.21, −1.12 and −0.94).", "Static permittivity, with the ions free and the cell held: 10.6 in the plane of a and b and 8.45 along c, with a mean of 9.87. Of the 6.23 that the ions add to the mean, 2.46 comes from the vibration at 126 cm⁻¹ (kinetic energy 73% O and 25% Sr), 1.21 from that at 159 cm⁻¹ (40% Sr, 39% O and 21% Mo) and 0.83 from that at 146 cm⁻¹ (63% Sr and 28% Mo). The polar vibrations' mean frequency, weighted by what each adds and taken over inverse squares, is 157 cm⁻¹.", "Optical vibrations at Γ, without the longitudinal shift, run from 96 to 879 cm⁻¹, and number 33. The lowest one's kinetic energy is 63% Mo, 22% O and 15% Sr, and the highest one's 100% O. With the field that a long polar wave brings, the highest frequency in any direction is 893 cm⁻¹, and that vibration's kinetic energy is 79% O and 21% Mo."]}, "run_times": {"this_calculation": ["Our DFT code, PBE+D3 DFPT Γ-point phonons, permittivity and Born charges with their ground state (12 atoms, 75 k-points): 46 s on 16 vCPUs (Intel Xeon)."]}}